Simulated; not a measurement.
{"formula": "Sr2GeN2", "space_group": "P4_2/mbc", "property": "surface energy and work function", "of": {"face": "(1 1 0)", "termination": "Ge, with Sr at 0.30 Å beneath it as cut"}, "method": {"name": "r²SCAN on a slab", "program": "dft", "known_error": "In our r²SCAN tests, work functions were 0.2 eV too low on average and up to 0.7 (37 faces of 16 crystals), and five elements' mean surface energies within 21% of measurement; compounds' are untested."}, "notes": ["The surface stress is rough: in our test on one face of a metal, it went from 0.8 to 1.9 N/m with the mesh and the thickness.", "The cut breaks 8.9 Sr–N (2.56 to 2.75 Å) bonds per nm², for the two new faces together.", "The slab is bare and stoichiometric. A learned potential (PET-OMat) chose its cut and starting positions, from which r²SCAN relaxed it. A reconstruction may have been missed, and no other thickness was tried."], "caution": "The crystal's structure or ground state is in some doubt; see the notes after the results.", "values": {"surface_energy_J_per_m2": 0.67, "work_function_eV": 2.66, "tensile_surface_stress_averaged_over_directions_N_per_m": 1.3, "outer_atoms_move_out_from_slab_middle_A": {"Ge": 0.02}}, "structure": {"cell": {"a": 11.768, "c": 5.387}, "sites": [["Sr", "8h", 0.0222, 0.3483, 0], ["Sr", "8h", 0.133, 0.919, 0], ["Ge", "8h", 0.2441, 0.6508, 0], ["N", "8h", 0.0989, 0.1337, 0], ["N", "8h", 0.1656, 0.5119, 0]], "relaxed_in": "r²SCAN", "starting_structure": "a measured one from the Crystallography Open Database", "slab": {"atoms": 80, "thickness_A": 16.6, "surface_cell": {"a": 5.39, "b": 16.64, "gamma": 90.0}}}, "ground_state": {"method": "r²SCAN", "program": "dft", "energy_above_hull_meV_per_atom": 0, "magnetic_order": "none"}, "notes_on_the_results": {"notes": ["The slab has a gap of 0.15 eV, at whose middle the Fermi level is taken.", "The remaining notes are on the crystal's structure and ground state.", "The ground state's bands, in r²SCAN, touch or overlap only slightly, and that functional can close a real gap."]}, "run_times": {"this_property": ["The learned potential PET-OMat, first guess at the structure, which DFT may not use (40 atoms): 8 s on 4 vCPUs (Intel Xeon).", "The learned potential PET-OMat, screening and relaxations of candidate slabs, 4 runs: from 97 s (at most 112 atoms, 1 face) to 8.2 min (at most 200 atoms, 8 faces) on 16 vCPUs (AMD EPYC), summing to 14 min.", "r²SCAN relaxation in a fixed cell, 4 runs (cell with vacuum): from 61 s (40 atoms, 28 k-points, 5 steps) to 86 s (40 atoms, 28 k-points, 7 steps) on 16 vCPUs (AMD EPYC), summing to 4.8 min.", "r²SCAN single point, 7 runs: from 25 s (40 atoms, 325 k-points) to 1.8 min (80 atoms, 44 k-points, cell with vacuum) on 16 vCPUs (AMD EPYC), summing to 7.6 min.", "r²SCAN single point with band energies, 3 runs (cell with vacuum): from 97 s (80 atoms, 25 k-points, bands at 8 k-points) to 2.7 min (80 atoms, 44 k-points, bands at 18 k-points) on 16 vCPUs (AMD EPYC), summing to 6.0 min.", "Together these used 8.7 vCPU-hours.", "These runs were for 4 cuts of its faces together."]}}